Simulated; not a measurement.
{"formula": "CaTi2WO8", "space_group": "C2/m", "property": "relaxed structure and formation energy", "method": {"name": "r²SCAN", "program": "dft", "known_error": "On oxides and halides in our tests, it missed measured formation enthalpies by 0.07 eV per atom and volumes by 1% on average. Its competing phases and elements may have used any of our builds. Put on one zero, their energies agreed within 0.13 meV per atom in nine of ten, but about one magnetic run in fifty ended in another state."}, "notes": ["The values with spin–orbit coupling rest on a further run, with no atom moved. All the others leave it out.", "The hull is built from a list of measured and predicted phases of these elements, in the same method. Most of those were relaxed by a learned potential and then loosely by DFT, which in a few left the potential's cell as it was.", "In our tests the cohesive energies of 22 transition metals missed by 0.4 eV per atom on average, and a compound carries its elements' errors in proportion.", "A label such as O1 counts that element's sites, in the structure's order.", "The formation energy is relative to fcc Ca, ω-Ti (lower in r²SCAN than its usual form), bcc W and O₂ molecules.", "Our list of phases has no other structure of this formula, so none was compared.", "The gap in r²SCAN is typically 20 to 30% too narrow, by our tests."], "structure": {"cell": {"a": 7.043, "b": 6.386, "c": 6.456, "beta": 95.4}, "sites": [["Ca", "2a", 0, 0, 0], ["Ti", "4i", 0.4573, 0, 0.7697], ["W", "2c", 0, 0, 0.5], ["O", "4i", 0.2721, 0, 0.5326], ["O", "4i", 0.3259, 0, 0.9931], ["O", "8j", 0, 0.2099, 0.2873]], "relaxed_in": "r²SCAN", "before_relaxation": {"source": "a calculated one from the Alexandria database", "space_group": "C2/m", "cell": {"a": 7.33, "b": 6.402, "c": 6.61, "beta": 96.87}, "sites": [["Ca", "2a", 0, 0, 0], ["Ti", "4i", 0.4486, 0, 0.7744], ["W", "2c", 0, 0, 0.5], ["O", "4i", 0.2644, 0, 0.5457], ["O", "4i", 0.3274, 0, 0.9946], ["O", "8j", 0.0027, 0.2115, 0.286]]}}, "values": {"formation_energy_eV_per_atom": -2.98, "energy_above_hull_meV_per_atom": 121, "cohesive_energy_eV_per_atom": 6.49, "band_gap_eV": 2.38, "gap_is_direct": false, "least_direct_gap_eV": 2.59, "density_g_per_cm3": 5.14, "volume_Å3_per_atom": 12.04, "magnetic_order": "none", "formation_energy_with_spin_orbit_eV_per_atom": -2.975, "band_gap_with_spin_orbit_eV": 2.36, "least_direct_gap_with_spin_orbit_eV": 2.57, "dimensions_of_bonding": 3, "is_polar": false, "nearest_neighbours_Å": {"Ti–O": 1.79, "W–O": 1.91, "Ca–O": 2.29}, "neighbours": {"Ca": "6 O (4 at 2.29 and 2 at 2.30 Å) [CaO₆ octahedron, angles 72 to 108°]", "Ti": "5 O (1 at 1.79, 3 at 1.92 and 1 at 2.06 Å)", "W": "6 O (2 at 1.91 and 4 at 1.92 Å) [WO₆ octahedron]", "O1": "1 W at 1.91 Å and 1 Ti at 1.92 Å (W–O–Ti 134°)", "O2": "2 Ti at 1.79 and 2.06 Å (101° apart) and 1 Ca at 2.30 Å", "O3": "1 Ti at 1.92 Å, 1 W at 1.92 Å (Ti–O–W 145°) and 1 Ca at 2.29 Å"}, "shortest_distances_of_other_pairs_Å": {"Ti–Ti": 2.98, "Ca–W": 3.23, "Ti–W": 3.51, "Ca–Ti": 3.52}, "lowest_mixture_of_other_formulas": [{"formula": "TiO2", "space_group": "I4_1/amd", "share_of_atoms": 0.5, "formation_energy_eV_per_atom": -3.326, "structure_is_from": "the Materials Project"}, {"formula": "CaWO4", "space_group": "I4_1/a", "share_of_atoms": 0.5, "formation_energy_eV_per_atom": -2.876, "structure_is_from": "the Materials Project"}], "energy_above_that_mixture_meV_per_atom": 121}, "notes_on_the_results": {"notes": ["DFT reaches this structure both by itself and after a learned potential has taken the relaxation's first steps. No distortion of lower symmetry was looked for, except any that an order of spins or orbitals brings, so the crystal may be unstable against one.", "Through its 6 O, Ca shares edges with 2 W, and corners with 8 Ti. Through its 5 O, Ti shares an edge with 1 Ti, and corners with 4 Ca and 3 W. Through its 6 O, W shares edges with 2 Ca, and corners with 6 Ti.", "The TiO₂ in the mixture lies 14 meV per atom below its usual form, which is in space group P4_2/mnm (COD 9001681).", "No moments survive from a start with parallel spins.", "The band gap is indirect, from Γ to the zone-boundary point k = (0, 0, 0.5). The least direct gap lies at a point near k = (0.02, 0, −0.33). Here k is in the reciprocal axes of the conventional cell."]}, "run_times": {"relaxation_and_ground_state": ["The learned potential PET-MAD, first guess at the structure, which DFT may not use (12 atoms): 16 s on 4 vCPUs (AMD EPYC).", "r²SCAN single point, 4 runs (12 atoms): from 6 s (45 k-points) to 16 s (256 k-points) on 4 vCPUs (AMD EPYC), summing to 41 s.", "r²SCAN relaxation, 2 runs (12 atoms, 8 steps): 14 s (45 k-points) and 17 s (64 k-points) on 4 vCPUs (AMD EPYC).", "r²SCAN single point with band energies (12 atoms, 64 k-points, bands at 149 k-points): 8 s on 16 vCPUs (AMD EPYC).", "r²SCAN single point with band energies, 2 runs (12 atoms, 64 k-points): 8 s (bands at 10 k-points) and 10 s (bands at 21 k-points) on 4 vCPUs (AMD EPYC).", "r²SCAN+SOC single point with band energies (12 atoms, 45 k-points, bands at 12 k-points): 7 s on 16 vCPUs (AMD EPYC).", "Together these used 11 vCPU-minutes."]}}